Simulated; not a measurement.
{"formula": "Ca2YSnO", "space_group": "P4/mmm", "property": "optical response and colour of a metal", "method": {"name": "r²SCAN", "program": "dft", "known_error": "In our tests on 21 metals, its reflectance near 633 nm missed the measured one by 4 percentage points in the median, but by 19 to 28 in copper, TiN and AuAl₂, and in an earlier test by 38 in VN."}, "notes": ["The spectrum is that of independent particles, without local fields or spin–orbit coupling. The free electrons' damping isn't calculated, but taken as 0.1 eV. The transitions between bands are smeared by 0.1 eV, and their lifetimes, which would smooth peaks and dips, are left out.", "A reflectance is a flat surface's at normal incidence, and the colour is that of its mirror reflection in daylight. They and ε are means over polarisations. The film is free-standing and has that mean ε, and the sunlight is AM1.5G. The sphere is far smaller than the wavelength, and a value for a range is a mean over photon energy.", "The lowest plasmon is taken as the first energy at which ε₁ rises through zero with an ε₂ under 2, or under 5 if that zero is sharp. The strongest peak of energy loss can lie far higher. Over 8 eV ε₁ often grazes zero, so the plasmon can be many eV wide, and another zero could have counted. Its energy hasn't been tested against measurement."], "structure": {"cell": {"a": 4.782, "c": 4.783}, "sites": [["Ca", "2e", 0, 0.5, 0.5], ["Y", "1a", 0, 0, 0], ["Sn", "1c", 0.5, 0.5, 0], ["O", "1b", 0, 0, 0.5]], "relaxed_in": "r²SCAN", "starting_structure": "a calculated one from the Alexandria database"}, "values": {"unscreened_plasma_energy_of_free_electrons_eV": 3.19, "least_unscreened_plasma_energy_over_polarisations_eV": 3.13, "polarisation_of_plasmon_and_onset": "none, as they are those of the mean ε", "lowest_plasmon_eV": 8.66, "interband_onset_eV": null, "reflectance_percent": {"450 nm": 40, "550 nm": 33, "633 nm": 26, "650 nm": 27}, "permittivity_at_633_nm": {"ε1": 5.8, "ε2": 5.5}, "interband_ε2": {"0.5 eV": 17, "0.75 eV": 17, "1 eV": 13, "1.25 eV": 7.3, "1.5 eV": 5.9, "2 eV": 5.3, "3 eV": 12, "5 eV": 6.5}, "colour_CIELAB": {"L*": 63, "a*": -3, "b*": -9, "C*": 10}, "sunlight_absorbed_by_an_opaque_piece_percent": 61, "daylight_through_a_10_nm_film_percent": 47, "width_of_hyperbolic_range_eV": 0.0, "absorption_of_a_small_sphere_in_water_um2_per_um3": {"400 to 700 nm": 13, "700 to 1350 nm": 12}, "mean_interband_ε2_from_800_to_2500_nm": 12}, "ground_state": {"method": "r²SCAN", "program": "dft", "energy_above_hull_meV_per_atom": 114, "magnetic_order": "none"}, "notes_on_the_results": {"notes": ["The free electrons' plasma energy is 3.19 eV (3.2 across c and 3.1 along c). The mean ε₁ first rises through zero at 1.32 eV, but with an ε₂ of 7.2 that is too damped to count as a plasmon. The lowest zero that is sharp, or has little loss, is the plasmon at 8.66 eV.", "Up to 8 eV, the mean ε₂ of the transitions between bands has a local peak of 12 at 2.9 eV. It is already over 1 at 0.3 eV, the lowest energy that is looked at, so no onset is given. A clear window, in which it stays under 1 just above the plasmon, is looked for only where the plasmon lies under 5 eV.", "Between 0.5 and 5 eV, a small sphere of it in water absorbs with its most prominent peak at 4.20 eV, where its cross-section for each volume is 54 μm² per μm³ and ε is −0.81 + 6.7i for the polarisation that absorbs most. The sphere's plasmon needs ε₁ near −3.5 and a small ε₂.", "From 4.99 eV to 5.50 eV, ε₁ is negative for one polarisation and positive for another, and that is the widest of several such stretches. But to count as hyperbolic it has to be larger in size than ε₂ in both, and no such range is 0.05 eV wide. Within that stretch it comes nearest at 5.20 eV, where ε is −1.6 + 7.1i across c and 0.80 + 6.1i along c."]}, "run_times": {"this_property": ["r²SCAN single point with independent-particle optics (5 atoms, 588 k-points, 294-point k-mesh for the optics, 77 bands, k·p interpolation between the k-points): 40 s on 4 vCPUs (Intel Xeon)."]}}